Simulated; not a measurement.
{"formula": "RuIrO4", "space_group": "Cmmm", "property": "magnetic ground state among collinear orders", "method": {"name": "r²SCAN", "program": "dft", "known_error": "On oxides and halides that come out as metals without a U in our tests, it told rightly whether a magnet has a net moment or is an antiferromagnet in 25 of 44, and gave moments to 32 of 38 that have no magnetic order. Its competing phases and elements may have used one too. Put on one zero, their energies agreed within 0.13 meV per atom in nine of ten, but about one magnetic run in fifty ended in another state."}, "notes": ["The moments are spins alone, and a site's is that within a sphere whose radius is about 0.4 of its atom's shortest bond. That holds only a third to three quarters of a 4d or 5d ion's spin.", "The values with spin–orbit coupling rest on a further run, with no atom moved and the spins started along c. All the others leave it out.", "Without a U, r²SCAN can turn an insulating oxide or halide with moments into a metal.", "The magnetic orders were compared without spin–orbit coupling, which is strong on Ru, and can change which is lowest.", "r²SCAN can give a metal moments that are too large, or that the real one lacks, and can choose the wrong order."], "caution": "Some of these results are doubtful; see the notes after them.", "structure": {"cell": {"a": 6.344, "b": 6.348, "c": 3.137}, "sites": [["Ru", "2a", 0, 0, 0], ["Ir", "2c", 0.5, 0, 0.5], ["O", "4g", 0.307, 0, 0], ["O", "4j", 0, 0.1919, 0.5]], "relaxed_in": "r²SCAN", "starting_structure": "a calculated one from the Open Quantum Materials Database"}, "values": {"magnetic_order": "antiferromagnetic", "kind_of_order_is_decided_in_this_method": true, "net_moment_μB_per_formula_unit": 0.0, "site_moments_μB": {"Ru": [0.51, -0.51]}, "with_spin_orbit": {"sizes_of_spin_moments_μB": {"Ru": 0.52}}, "without_it_on_the_same_k_points": {"sizes_of_spin_moments_μB": {"Ru": 0.49}}, "list_of_orders": [{"order": "the ground state's order (spins opposed in all of the Ru–Ru pairs at 3.14 Å and half at 4.48 Å)", "energy_meV_per_magnetic_atom": -13.9}, {"order": "spins opposed in all of the Ru–Ru pairs at 3.14 Å and all at 4.48 Å (0.3 μB on Ru)", "energy_meV_per_magnetic_atom": -0.3}, {"order": "parallel spins (0.3 μB on Ru and 0.2 μB on Ir)", "energy_meV_per_magnetic_atom": 0}]}, "ground_state": {"method": "r²SCAN", "program": "dft", "energy_above_hull_meV_per_atom": 0}, "notes_on_the_results": {"notes": ["By their coarse meshes of k-points, the list's energies can be several meV off.", "The crystal's relaxation began in space group P2/m with 6 atoms in the primitive cell, and ended within 0.03 Å of the higher symmetry of space group Cmmm.", "Spins are opposed in all of the Ru–Ru pairs at 3.14 Å and in half at 4.49 Å. The spins form alternating (1 −1 1) layers, 2.6 Å apart.", "This is the lowest state found from ten collinear starts. The list's distances and energies, per Ru, are from rougher runs with fewer k-points, on the structure relaxed from parallel spins. With the two compared states relaxed and with the full k-points, this state lies 17.2 meV per Ru below parallel spins. The list leaves out further states, from +2.5 up."]}}